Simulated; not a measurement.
{"formula": "NaB3O5", "space_group": "P2_1/c", "property": "relaxed structure and ground state", "method": {"name": "RPBE", "program": "dft", "in_general": "The crystal is relaxed with density functional theory in a plane-wave PAW code, using RPBE, a GGA functional, with spin. DFT starts from a learned potential's guess (PET-MAD or PET-OMat) where that lies near the starting structure, and from the starting structure too where the guess goes far. A few collinear magnetic orders are tried wherever a moment survives, and the relaxation keeps the starting symmetry unless such an order lowers it. All this is at 0 K, for perfectly ordered crystals, without zero-point energy, spin–orbit coupling, a Hubbard U or long-range dispersion forces."}, "values": {"volume_Å3_per_atom": 12.17, "density_g_per_cm3": 2.05, "formation_energy_eV_per_atom": -2.275, "band_gap_eV": 5.28, "least_direct_gap_eV": 5.28, "magnetic_order": "none"}, "structure": {"cell": {"a": 9.504, "b": 11.179, "c": 12.378, "beta": 91.81}, "sites": [["Na", "4e", 0.0548, 0.1598, 0.2175], ["Na", "4e", 0.3875, 0.092, 0.0811], ["Na", "4e", 0.3966, 0.6326, 0.0671], ["B", "4e", 0.0085, 0.2239, 0.9216], ["B", "4e", 0.1475, 0.6056, 0.4664], ["B", "4e", 0.2012, 0.6234, 0.6655], ["B", "4e", 0.2414, 0.1557, 0.4652], ["B", "4e", 0.2696, 0.1168, 0.6772], ["B", "4e", 0.2761, 0.5434, 0.8485], ["B", "4e", 0.3157, 0.5409, 0.3159], ["B", "4e", 0.3462, 0.1721, 0.86], ["B", "4e", 0.3527, 0.7427, 0.7917], ["O", "4e", 0.0267, 0.6787, 0.4764], ["O", "4e", 0.0631, 0.6839, 0.6702], ["O", "4e", 0.1098, 0.1909, 0.4075], ["O", "4e", 0.1763, 0.5745, 0.3621], ["O", "4e", 0.2131, 0.524, 0.7479], ["O", "4e", 0.2241, 0.1631, 0.5814], ["O", "4e", 0.2243, 0.5705, 0.5572], ["O", "4e", 0.2908, 0.5022, 0.2011], ["O", "4e", 0.2896, 0.0347, 0.4329], ["O", "4e", 0.292, 0.2045, 0.7583], ["O", "4e", 0.3122, 0.7163, 0.6872], ["O", "4e", 0.3401, 0.656, 0.8727], ["O", "4e", 0.3599, 0.2443, 0.4412], ["O", "4e", 0.3859, 0.055, 0.8813], ["O", "4e", 0.4096, 0.6474, 0.3199]], "relaxed_in": "RPBE", "starting_structure": "a measured one from the Crystallography Open Database", "before_relaxation": {"space_group": "P2_1/c", "cell": {"a": 8.99, "b": 11.033, "c": 12.107, "beta": 90.5}, "sites": [["Na", "4e", 0.0594, 0.161, 0.2141], ["Na", "4e", 0.3858, 0.0949, 0.0805], ["Na", "4e", 0.3992, 0.63, 0.0638], ["B", "4e", 0.0154, 0.2197, 0.9165], ["B", "4e", 0.1452, 0.6018, 0.4649], ["B", "4e", 0.2049, 0.6195, 0.6643], ["B", "4e", 0.2488, 0.1577, 0.4641], ["B", "4e", 0.2773, 0.1189, 0.6741], ["B", "4e", 0.286, 0.5403, 0.8471], ["B", "4e", 0.3214, 0.5399, 0.3115], ["B", "4e", 0.3603, 0.1726, 0.8572], ["B", "4e", 0.3601, 0.7412, 0.7882], ["O", "4e", 0.0177, 0.6729, 0.4795], ["O", "4e", 0.0598, 0.6797, 0.6742], ["O", "4e", 0.1157, 0.1913, 0.4008], ["O", "4e", 0.1735, 0.5718, 0.3593], ["O", "4e", 0.221, 0.5198, 0.7472], ["O", "4e", 0.2231, 0.1664, 0.5803], ["O", "4e", 0.2273, 0.5677, 0.5546], ["O", "4e", 0.2973, 0.5009, 0.1969], ["O", "4e", 0.3031, 0.0365, 0.4326], ["O", "4e", 0.3084, 0.2056, 0.7545], ["O", "4e", 0.3193, 0.7147, 0.6837], ["O", "4e", 0.3477, 0.6555, 0.8709], ["O", "4e", 0.3723, 0.2457, 0.4408], ["O", "4e", 0.3953, 0.0541, 0.8796], ["O", "4e", 0.4169, 0.6472, 0.3163]]}}, "measured": ["The calculation began from the structure of COD 2107353 (Krogh-Moe, Acta Crystallographica Section B, 1972)."], "notes_on_the_results": {"notes": ["Relaxed NaB₃O₅: space group P2_1/c, 108 atoms in the primitive cell, 12.17 Å³ per atom, 2.05 g/cm³", "Neighbours: Na1 has 7 O (6 at 2.42 to 2.75 and 1 at 3.09 Å) [2 more O at 3.65 to 3.70 Å]. Na2 has 7 O at 2.34 to 3.15 Å [1 more O at 3.31 Å]. Na3 has 7 O (5 at 2.41 to 2.68 and 2 at 3.13 to 3.18 Å) [2 more O at 3.70 Å]. B1, B2, B5, B6, B8 and B9 have 3 O at 1.35 to 1.43 Å. B3, B4 and B7 have 4 O at 1.45 to 1.54 Å. O1, O2, O3, O4, O7, O8, O11, O12 and O15 have 2 B at 1.37 to 1.51 Å (118 to 135° apart) and 1 Na at 2.34 to 2.56 Å. O5 and O9 have 2 B at 1.36 to 1.51 Å (121 to 140° apart) and 2 Na (1 at 2.57 to 2.68 and 1 at 2.98 to 3.18 Å). O6 has 2 B at 1.35 and 1.45 Å (143° apart) and 2 Na at 3.09 and 3.15 Å. O10 has 2 B at 1.39 and 1.41 Å (120° apart) and 1 Na at 2.75 Å. O13 and O14 have 2 B at 1.38 to 1.54 Å (118 to 122° apart) and 2 Na at 2.51 to 2.74 Å. The shortest Na–B distance is 2.89 Å and Na–Na 3.62 Å.", "Formation energy: −2.275 eV per atom, from bcc Na (space group Im-3m), α-rhombohedral B (space group R-3m) and O₂ molecules.", "Magnetism: no moments survive from a start with parallel spins.", "Band gap (RPBE): 5.28 eV, direct, at Γ. The valence bands are as high at the zone-boundary point k = (0.5, 0, 0), to within 0.01 eV. Here k is in the reciprocal axes of the conventional cell."]}, "run_times": {"this_calculation": ["The learned potential PET-MAD, first guess at the structure, which DFT may not use (108 atoms): 37 s on 4 vCPUs (Intel Xeon).", "RPBE single point, 2 runs (108 atoms): 81 s (12 k-points, spin-polarised) and 96 s (36 k-points) on 16 vCPUs (Intel Xeon).", "RPBE relaxation, 2 runs (108 atoms): 12 s (8 k-points, 2 steps) and 63 s (12 k-points, 9 steps) on 16 vCPUs (AMD EPYC).", "RPBE single point with band energies, 2 runs (108 atoms, 8 k-points): 43 s (bands at 20 k-points) and 88 s (bands at 56 k-points) on 16 vCPUs (AMD EPYC).", "Together these used 1.7 vCPU-hours."]}}